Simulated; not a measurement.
{"formula": "LaMn3Ga4O12", "space_group": "Im-3", "property": "magnetic ground state among collinear orders", "method": {"name": "r²SCAN+U (U = 1.7 eV on Mn)", "program": "dft", "known_error": "On oxides and halides with a U in our tests, it told rightly whether a magnet has a net moment or is an antiferromagnet in 158 of 184, missed measured ordered moments by 0.3 μB on average, and gave an order to 10 of 11 that really have none. Its competing phases and elements may have used one too. Put on one zero, their energies agreed within 0.13 meV per atom in nine of ten, but about one magnetic run in fifty ended in another state."}, "notes": ["The moments are spins alone, and a site's is that within a sphere whose radius is about 0.4 of its atom's shortest bond.", "In our tests on oxides, the gap in r²SCAN with a U missed measured ones by 0.5 eV on average, and was about as often too wide as too narrow."], "caution": "Some of these results are doubtful; see the notes after them.", "values": {"magnetic_order": "antiferromagnetic", "kind_of_order_is_decided_in_this_method": true, "net_moment_μB_per_formula_unit": 0.0, "site_moments_μB": {"Mn": [3.37, -3.37], "O": [0.04, -0.04]}, "list_of_orders": [{"order": "the ground state's order (spins opposed in all of the Mn–Mn pairs at 3.71 Å)", "energy_meV_per_magnetic_atom": -15.2}, {"order": "spins opposed in 2/3 of the Mn–Mn pairs at 3.71 Å", "energy_meV_per_magnetic_atom": -12.3}, {"order": "spins opposed in 1/3 of the Mn–Mn pairs at 3.71 Å", "energy_meV_per_magnetic_atom": -7.0}, {"order": "parallel spins", "energy_meV_per_magnetic_atom": 0}]}, "structure": {"cell": {"a": 7.416}, "sites": [["La", "2a", 0, 0, 0], ["Mn", "6b", 0, 0.5, 0.5], ["Ga", "8c", 0.25, 0.25, 0.25], ["O", "24g", 0, 0.1767, 0.3096]], "relaxed_in": "r²SCAN+U (U = 1.7 eV on Mn)", "starting_structure": "a calculated one from the Alexandria database"}, "ground_state": {"method": "r²SCAN+U", "program": "dft", "energy_above_hull_meV_per_atom": 16}, "notes_on_the_results": {"notes": ["By their coarse meshes of k-points, the list's energies can be several meV off.", "Spins are opposed in all of the Mn–Mn pairs at 3.71 Å and in none at 5.24 Å. The spins form alternating (111) layers, 2.1 Å apart.", "This is the lowest state found from four collinear starts. The list's distances and energies, per Mn, are from rougher runs with fewer k-points, on the structure relaxed from parallel spins. With the full k-points, and relaxed only where that promised a gain, this state lies 15.1 meV per Mn below parallel spins. Relaxing this order promised next to no gain, so its structure is the one to which the parallel start relaxed.", "The electrons with a U may settle in several states, and this is the lowest that a search found in this cell."]}}